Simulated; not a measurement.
{"material": "amorphous SiO₂/largely crystalline HfO₂ with an oxide layer of Nd", "family": "dipole layers between amorphous silica and largely crystalline hafnia", "design": {"dopant": "Nd", "codopant": null, "share": 50}, "added_cations_1e14_per_cm2": {"Nd": 7.26}, "method": "Learned potentials made this structure. NEP89 quenched the two films, and PET-MAD relaxed them, and then, with every mass set to 25 u, melted the middle of the stack at 5000 K, held it at 3200 K for 4.5 ps, cooled it to 1400 K in 9 ps and then to 100 K, and relaxed it. r²SCAN in our DFT code at 500 eV (PAW, Γ point, dipole correction) then relaxed it for up to 12 steps, towards 0.12 eV/Å. Atoms tagged 0 stayed where the potentials put them, and those tagged 2 moved as one body. The undoped stacks' and crystalline oxides' values were calculated beforehand in our DFT code, with the same PAW files. A threshold shift is the vacuum step of a blank, which is the same stack with a layer of HfO₂, less this stack's. The learned potential is poor for open 4f shells, so it melted La in place of Nd, and only the DFT relaxation tells the two apart. There Nd is trivalent, with its 4f electrons held in the core, so their levels are left out of the gap.", "check_against_measurements": "This method missed its check: for six elements, differences between mean shifts were 0.32 V off, where 0.25 was allowed and predicting no change gives 0.44. That supports a large change's direction, and not its size. The other quantities are unchecked. No measured shift was compared for Nd.", "limits": "There is no silicon channel, gate metal or fixed charge, and the layer was put at the interface by hand. The potentials have no explicit long-range electrostatics. PET-MAD's energies favour large dipoles more than r²SCAN's do, so it probably exaggerates differences between layers. The slab's free faces can set its gap. The melt's height is fixed by an assumed volume for each oxide, which the added thickness mostly repeats.", "note": "This is one small glass. Its step scatters from glass to glass by 0.6 to 1.2 V, depending on the layer, so only the mean of many is a prediction. A state's shares are as our DFT code divides it among the atoms, and another division would give other shares.", "caution": "Some of these results are doubtful; see the notes after them.", "zero_of_the_shifts": "The blank only adds HfO₂ to HfO₂, which should shift nothing, yet its vacuum step lies 0.26 ± 0.05 V from that of the stack with no layer, for an unknown cause. So the zero of these shifts is unsure by about that much, and those from the blank were mostly more negative than the measured ones.", "threshold_shift_of_all_cells_V": {"mean": -0.508, "standard_error": 0.069, "cells": 127, "mean_from_the_stack_with_no_layer": -0.242}, "r2SCAN": {"vacuum_step_hafnia_less_silica_eV": -1.623, "slab_gap_eV": 4.033, "highest_filled_state_shares": {"O": 0.94, "Si": 0.01, "Hf": 0.01, "Nd": 0.04}, "lowest_empty_state_shares": {"O": 0.42, "Si": 0.0, "Hf": 0.57, "Nd": 0.01}, "threshold_shift_V": -0.054, "largest_force_left_eV_per_angstrom": 0.433, "dopants": {"Nd": {"effective_coordination_number": 4.84, "oxygen_bond_angstrom": 2.355, "share_of_its_oxygens_on_Si": 0.64, "share_of_its_oxygens_on_Hf": 0.55}}, "Si_O_Si_bridges": 38, "oxygens_on_one_Si": 20, "O_O_bonds": 0}, "structure_from_the_learned_potentials": {"cell_angstrom": [10.5, 10.5, 29.0], "elements": "O O O O Si O O Si Si Si O O Si O O O O Si Si O O O O O Si Si O Si O O O O O Si Si Si O Si Si Si Si O O O O O O Si O O O O O O O O O O Si Si Si O O Si O O Si O O O Si O O O Hf O O Hf O O O Hf O O Hf O Hf Hf O O O O Hf Hf Hf O O O Hf Hf O O O O O O O Hf Hf Hf Hf O O Hf Hf O O O O Hf O O Hf Hf O Hf O Hf O O O Hf O O O O O O Hf O O O O O O O O Nd Nd Nd O Nd O Nd O O O O Nd Nd O O O Nd", "tags": "01001011111001110110111010011010100000000111001001101010000100000110111021211212122221222112111221122222221111111222111112112112121212122222121111111111111111111111", "positions_angstrom": [[6.782, 2.084, 7.283], [1.504, 1.126, 10.517], [2.41, 1.189, 8.081], [6.141, 0.869, 5.044], [7.516, 8.101, 14.044], [6.708, 7.78, 6.312], [9.182, 4.476, 11.25], [0.067, 1.004, 11.298], [1.87, 6.699, 12.145], [9.814, 8.602, 11.863], [1.845, 5.857, 10.786], [4.824, 8.987, 5.164], [7.979, 6.825, 6.73], [4.93, 2.1, 11.765], [4.764, 6.143, 9.54], [9.242, 8.475, 10.369], [10.348, 5.186, 7.965], [2.496, 0.365, 9.489], [7.972, 7.794, 9.571], [9.706, 1.882, 7.686], [10.487, 2.232, 12.288], [0.533, 7.639, 12.153], [8.68, 8.301, 12.962], [5.014, 4.557, 7.48], [5.232, 0.705, 10.951], [10.426, 5.354, 6.35], [1.465, 5.712, 5.898], [1.1, 2.344, 16.874], [2.086, 9.337, 9.146], [2.702, 5.34, 8.176], [1.462, 5.552, 13.317], [10.083, 3.88, 5.793], [4.176, 0.067, 19.081], [9.359, 0.531, 8.52], [7.016, 2.098, 5.67], [4.957, 0.007, 5.772], [5.346, 5.989, 5.222], [6.513, 0.741, 8.14], [1.21, 9.049, 7.804], [5.143, 7.518, 5.832], [9.977, 2.309, 6.139], [7.594, 6.453, 10.518], [10.207, 5.409, 15.208], [0.517, 2.299, 15.348], [9.336, 6.486, 5.854], [7.905, 10.429, 8.159], [3.9, 0.194, 10.185], [2.366, 6.455, 7.049], [0.948, 1.643, 5.804], [5.541, 10.055, 12.02], [6.19, 1.1, 9.69], [7.331, 5.355, 6.919], [7.408, 5.127, 12.982], [8.602, 1.874, 5.33], [3.988, 3.687, 9.896], [1.222, 7.476, 7.594], [6.362, 3.542, 5.27], [3.753, 7.246, 6.695], [2.174, 0.802, 6.484], [7.674, 5.047, 11.356], [5.979, 4.816, 6.2], [10.334, 9.829, 8.079], [5.356, 10.391, 7.369], [4.13, 4.898, 8.797], [1.809, 9.721, 6.456], [7.668, 1.41, 16.932], [4.961, 3.686, 11.268], [3.577, 0.885, 5.664], [9.482, 0.977, 10.075], [4.431, 4.468, 12.554], [1.144, 6.04, 14.846], [8.545, 7.534, 8.05], [7.667, 5.747, 22.13], [6.066, 1.798, 20.363], [2.415, 6.866, 22.427], [0.59, 1.013, 17.739], [7.603, 3.588, 18.194], [9.417, 1.614, 22.428], [9.368, 6.981, 20.217], [7.665, 8.273, 21.938], [2.231, 1.778, 20.266], [4.165, 4.282, 23.527], [4.157, 3.025, 21.944], [5.915, 8.238, 23.89], [2.415, 1.617, 22.428], [7.553, 10.307, 18.873], [5.917, 6.864, 22.422], [4.164, 9.531, 23.524], [2.418, 5.432, 23.956], [2.706, 1.968, 16.697], [1.268, 7.676, 15.026], [0.662, 8.272, 21.94], [7.686, 1.839, 19.15], [5.739, 7.454, 17.462], [3.876, 8.724, 19.878], [5.918, 5.43, 23.95], [0.663, 3.023, 21.945], [1.049, 7.116, 17.934], [4.189, 0.499, 17.033], [5.916, 1.615, 22.426], [9.416, 2.987, 23.898], [2.413, 8.239, 23.896], [5.915, 0.179, 23.953], [2.416, 0.181, 23.954], [4.165, 0.5, 22.134], [7.665, 3.022, 21.942], [2.321, 5.546, 15.841], [7.775, 9.932, 16.698], [7.929, 8.559, 19.767], [0.673, 7.878, 19.712], [6.186, 5.629, 14.684], [2.913, 9.488, 16.284], [5.647, 9.443, 16.91], [0.665, 9.528, 23.525], [7.666, 9.527, 23.523], [9.416, 0.177, 23.955], [7.785, 6.961, 15.178], [3.57, 4.031, 19.347], [7.756, 4.08, 15.373], [6.383, 2.986, 16.5], [5.905, 7.955, 19.794], [7.666, 0.498, 22.136], [0.608, 0.581, 19.633], [4.202, 2.243, 19.733], [9.415, 8.236, 23.893], [2.642, 7.404, 16.6], [9.571, 9.668, 16.08], [7.667, 4.281, 23.523], [9.86, 9.465, 19.683], [9.414, 5.43, 23.952], [2.395, 6.952, 20.373], [0.666, 4.279, 23.529], [5.202, 1.35, 15.494], [5.914, 2.99, 23.894], [1.945, 9.49, 19.762], [0.666, 0.496, 22.135], [0.668, 5.745, 22.136], [2.414, 2.989, 23.9], [9.417, 6.864, 22.423], [4.157, 8.275, 21.94], [5.154, 2.198, 17.957], [4.164, 5.749, 22.135], [3.867, 7.563, 18.257], [0.7, 3.627, 17.788], [4.642, 7.172, 15.709], [5.117, 4.022, 15.237], [6.129, 7.473, 13.383], [9.472, 3.771, 13.721], [0.888, 10.216, 14.927], [5.115, 7.66, 11.052], [6.48, 4.074, 10.803], [8.748, 5.548, 17.073], [7.79, 7.894, 17.843], [1.555, 4.41, 19.755], [2.93, 0.523, 13.893], [6.629, 8.624, 9.661], [9.445, 1.681, 20.184], [10.389, 10.119, 12.166], [4.603, 9.444, 14.146], [0.603, 4.339, 9.806], [6.394, 5.645, 16.905], [3.156, 7.607, 12.496], [7.11, 9.502, 14.74], [3.499, 2.728, 14.197]]}, "structure_after_r2SCAN": {"cell_angstrom": [10.5, 10.5, 29.0], "elements": "O O O O Si O O Si Si Si O O Si O O O O Si Si O O O O O Si Si O Si O O O O O Si Si Si O Si Si Si Si O O O O O O Si O O O O O O O O O O Si Si Si O O Si O O Si O O O Si O O O Hf O O Hf O O O Hf O O Hf O Hf Hf O O O O Hf Hf Hf O O O Hf Hf O O O O O O O Hf Hf Hf Hf O O Hf Hf O O O O Hf O O Hf Hf O Hf O Hf O O O Hf O O O O O O Hf O O O O O O O O Nd Nd Nd O Nd O Nd O O O O Nd Nd O O O Nd", "tags": "01001011111001110110111010011010100000000111001001101010000100000110111021211212122221222112111221122222221111111222111112112112121212122222121111111111111111111111", "positions_angstrom": [[6.782, 2.084, 7.283], [1.458, 1.046, 10.502], [2.41, 1.189, 8.081], [6.141, 0.869, 5.044], [7.382, 8.096, 13.791], [6.708, 7.78, 6.312], [9.286, 4.584, 10.981], [0.024, 1.058, 11.28], [1.758, 6.848, 11.891], [9.7, 8.715, 11.776], [1.909, 5.849, 10.666], [4.824, 8.987, 5.164], [7.979, 6.825, 6.73], [4.987, 2.241, 11.758], [4.787, 6.105, 9.556], [8.932, 8.756, 10.374], [10.348, 5.186, 7.965], [2.491, 0.361, 9.48], [7.841, 7.923, 9.469], [9.706, 1.882, 7.686], [10.529, 2.404, 12.106], [0.504, 7.851, 11.64], [8.761, 8.141, 12.958], [5.014, 4.557, 7.48], [5.233, 0.812, 10.928], [10.426, 5.354, 6.35], [1.465, 5.712, 5.898], [1.066, 2.518, 16.521], [2.14, 9.324, 9.119], [2.702, 5.34, 8.176], [1.142, 5.804, 13.069], [10.083, 3.88, 5.793], [4.29, 0.172, 18.806], [9.359, 0.531, 8.52], [7.016, 2.098, 5.67], [4.957, 0.007, 5.772], [5.346, 5.989, 5.222], [6.513, 0.741, 8.14], [1.21, 9.049, 7.804], [5.143, 7.518, 5.832], [9.977, 2.309, 6.139], [7.554, 6.542, 10.343], [10.06, 5.625, 15.037], [0.523, 2.54, 14.984], [9.336, 6.486, 5.854], [7.905, 10.429, 8.159], [3.893, 0.304, 10.183], [2.366, 6.455, 7.049], [0.948, 1.643, 5.804], [5.535, 10.131, 11.948], [6.196, 1.169, 9.675], [7.331, 5.355, 6.919], [7.558, 5.178, 12.662], [8.602, 1.874, 5.33], [4.024, 3.688, 9.899], [1.222, 7.476, 7.594], [6.362, 3.542, 5.27], [3.753, 7.246, 6.695], [2.174, 0.802, 6.484], [7.767, 5.111, 11.034], [5.979, 4.816, 6.2], [10.334, 9.829, 8.079], [5.356, 10.391, 7.369], [4.13, 4.898, 8.797], [1.809, 9.721, 6.456], [7.529, 1.606, 16.592], [5.144, 3.785, 11.135], [3.577, 0.885, 5.664], [9.449, 1.018, 10.06], [4.869, 4.801, 12.364], [0.975, 6.255, 14.624], [8.545, 7.534, 8.05], [7.719, 6.065, 21.731], [6.108, 2.098, 19.945], [2.467, 7.184, 22.028], [0.512, 1.152, 17.3], [7.745, 3.751, 17.899], [9.469, 1.933, 22.029], [9.402, 7.204, 19.856], [7.717, 8.591, 21.539], [2.261, 2.0, 19.846], [4.217, 4.6, 23.128], [4.209, 3.344, 21.544], [5.968, 8.557, 23.49], [2.467, 1.935, 22.029], [7.529, 10.421, 18.498], [5.969, 7.183, 22.022], [4.217, 9.85, 23.126], [2.47, 5.75, 23.557], [2.644, 2.038, 16.323], [1.148, 7.87, 14.844], [0.714, 8.591, 21.541], [7.742, 1.964, 18.792], [5.736, 7.369, 16.829], [3.993, 8.803, 19.47], [5.971, 5.749, 23.551], [0.716, 3.341, 21.546], [1.093, 7.03, 17.732], [4.16, 0.523, 16.763], [5.968, 1.933, 22.027], [9.468, 3.306, 23.499], [2.465, 8.557, 23.497], [5.968, 0.497, 23.554], [2.469, 0.499, 23.555], [4.217, 0.818, 21.735], [7.717, 3.341, 21.543], [2.204, 5.685, 15.501], [7.608, 10.137, 16.334], [7.901, 8.658, 19.373], [0.7, 8.116, 19.357], [6.06, 5.446, 14.015], [2.812, 9.56, 16.092], [5.571, 9.476, 16.599], [0.717, 9.846, 23.126], [7.718, 9.845, 23.124], [9.468, 0.496, 23.556], [7.345, 6.972, 15.001], [3.616, 4.271, 18.922], [7.685, 4.186, 14.985], [6.346, 3.326, 16.3], [5.946, 8.035, 19.727], [7.718, 0.816, 21.737], [0.647, 0.762, 19.23], [4.212, 2.487, 19.34], [9.467, 8.554, 23.494], [2.619, 7.463, 16.342], [9.389, 9.729, 15.841], [7.719, 4.599, 23.124], [9.876, 9.673, 19.272], [9.467, 5.748, 23.553], [2.474, 7.227, 19.994], [0.718, 4.598, 23.13], [4.931, 1.127, 15.032], [5.967, 3.308, 23.495], [1.986, 9.685, 19.222], [0.718, 0.814, 21.736], [0.72, 6.063, 21.737], [2.466, 3.308, 23.501], [9.47, 7.182, 22.024], [4.209, 8.593, 21.541], [5.032, 2.322, 17.519], [4.217, 6.067, 21.736], [4.001, 7.558, 17.87], [0.706, 3.771, 17.475], [4.481, 7.258, 15.263], [5.045, 3.935, 14.864], [6.089, 7.504, 12.962], [9.526, 3.99, 13.46], [0.848, 10.308, 14.898], [4.983, 7.793, 10.873], [6.639, 4.03, 10.534], [8.602, 5.662, 16.786], [7.698, 7.845, 17.522], [1.598, 4.751, 19.287], [2.687, 0.434, 13.56], [6.447, 8.662, 9.424], [9.49, 1.874, 19.799], [10.217, 10.236, 12.228], [4.468, 9.465, 13.918], [0.657, 4.303, 9.739], [6.173, 5.432, 16.73], [3.052, 7.708, 12.318], [6.989, 9.528, 14.408], [3.368, 2.51, 14.025]]}, "notes_on_the_results": {"known_limit": "Where our DFT code holds a lanthanide's 4f shell in the core, it uses pslibrary's PAW files with an added f projector. That projector was set by agreement with VASP, so a repeat in VASP isn't wholly independent. "}, "run_times": ["melt and quench of 2 cells with the learned potential PET-MAD, 64 runs (164 atoms): 2,869 to 5,592 s each on 4 vCPUs (AMD EPYC, Intel Xeon).", "r²SCAN relaxation in our DFT code, 127 runs (164 atoms): 146 to 1,504 s each on 16 vCPUs (AMD EPYC, Intel Xeon).", "HSE06 single point in our DFT code, 4 runs (164 atoms): 504 to 680 s each on 16 vCPUs (AMD EPYC, Intel Xeon)."]}